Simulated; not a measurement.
{"formula": "Re4Al11", "space_group": "P-1", "property": "orbital make-up of the electronic states", "method": {"name": "r²SCAN, with Löwdin's projections of the states", "program": "our DFT code", "known_error": "In our tests on 61 crystals, our DFT code and VASP agreed within 0.05 eV on a centre and 1 point on a share nine times in ten, but another choice of orbitals often changes a share by 10 to 60% of itself, and typically moves a centre by 0.1 eV, or by 0.3 for an early metal's d and 0.7 for a metal's p."}, "notes": ["Our DFT code projects the states on free atoms' orbitals, made orthogonal by Löwdin's method, and our own script averages over energy, so counts and shares are approximate.", "A shell's centre is the mean energy of the middle 80% of its filled states, over all its element's atoms, and its marks are the means around their 10% and 90% points. Its count includes its share of the bonds, so a formally empty shell has one too.", "Energies are from the Fermi level, and states are counted down to −12 eV, or −17 for Al 3p. A shell may have gaps between its marks, so its centre is a mean and needn't be a level. Weight in a distant band can pull a mark far out, and the centre too.", "Densities of states are of both spins, and are converged to about 5%, except beside narrow peaks and in dips. Those at the Fermi level are averaged over about 0.1 eV, so beside a steep edge they take in its tail.", "The rest of the states lies in shells that aren't named, such as most elements' outer s, or in no orbital, as between the atoms. Most metals' empty p shells aren't projected on, so their neighbours' counts and shares take in part of that weight.", "These states are calculated without spin–orbit coupling, which would split Re 5d."], "values": {"filled_shells": {"Re 5d": {"electrons_per_atom": 6.5, "centre_eV": -2.52, "lower_mark_eV": -5.2, "upper_mark_eV": -0.8}, "Al 3p": {"electrons_per_atom": 2.1, "centre_eV": -4.19, "lower_mark_eV": -8.4, "upper_mark_eV": -1.2}}, "states_at_the_fermi_level_per_eV_per_atom": 0.28, "mean_states_per_eV_per_atom_in_ranges_from_the_fermi_level": {"−1.5 to 0 eV": 0.49, "−0.3 to 0 eV": 0.21, "0 to 0.3 eV": 0.22, "0 to 1.5 eV": 0.23}, "shares_at_the_fermi_level_percent": {"Re 5d": 60, "Al 3p": 29, "the rest": 12}, "states_at_the_fermi_level_per_eV_per_atom_of_its_element": {"Re 5d": 0.62, "Al 3p": 0.11}}, "structure": {"cell": {"a": 5.13, "b": 5.168, "c": 8.94, "alpha": 90.78, "beta": 104.86, "gamma": 99.12}, "sites": [["Re", "2i", 0.1567, 0.2776, 0.6041], ["Re", "2i", 0.389, 0.3378, 0.1311], ["Al", "1a", 0, 0, 0], ["Al", "2i", 0.0957, 0.4946, 0.8724], ["Al", "2i", 0.2091, 0.0523, 0.3358], ["Al", "2i", 0.2546, 0.7972, 0.6378], ["Al", "2i", 0.3176, 0.559, 0.3779], ["Al", "2i", 0.4644, 0.1449, 0.8717]], "relaxed_in": "r²SCAN", "starting_structure": "a calculated one from the Materials Cloud three-dimensional crystals database, as copied in the data set Massive Atomic Diversity"}, "ground_state": {"method": "r²SCAN", "program": "our DFT code", "energy_above_hull_meV_per_atom": 0, "magnetic_order": "none"}, "notes_on_the_results": {"notes": ["Within 1.5 eV of the Fermi level the density of states, per eV and atom and averaged over about 0.1 eV, is highest (0.82) at −1.05 eV. Unaveraged, it is under 0.002, as in a gap or a very light band, from about +0.33 to +0.63 eV."]}, "run_times": {"this_property": ["Our DFT code, r²SCAN single point with density of states (15 atoms, 196 k-points, 1,456-point k-mesh for the density of states): 55 s on 16 vCPUs (AMD EPYC)."]}}